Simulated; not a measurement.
{"formula": "C2H5NO", "space_group": "R3c", "property": "band gap", "method": {"name": "HSE06, without phonons or spin–orbit coupling, but for the values that name the coupling", "program": "dft", "known_error": "In our tests on crystals of molecules or rare-gas atoms, HSE06's gap was 2 to 4.6 eV narrower than our G₀W₀'s and 3.8 narrower than one measured band gap, though 0.3 above one edge of absorption."}, "structure": {"cell": {"a": 11.392, "c": 12.476}, "sites": [["C", "18b", 0.0066, 0.3435, 0], ["C", "18b", 0.0131, 0.1999, 0.3358], ["H", "18b", 0.0921, 0.5154, 0.2653], ["H", "18b", 0.1105, 0.5621, 1.0036], ["H", "18b", 0.1795, 0.4254, 0.2478], ["H", "18b", 0.1788, 0.0413, 0.4045], ["H", "18b", 0.1762, 0.034, 0.2628], ["O", "18b", 0.0911, 0.4269, 0.7094], ["N", "18b", -0.0024, 0.2322, 0.6145]], "relaxed_in": "r²SCAN+rVV10", "starting_structure": "a measured one from the Crystallography Open Database"}, "values": {"band_gap_eV": 6.61, "gap_type": "direct", "valence_top_at": "Γ", "conduction_bottom_at": "Γ", "least_direct_gap_eV": 6.61, "band_gap_with_spin_orbit_eV": 6.61}, "ground_state": {"method": "r²SCAN+rVV10", "program": "dft", "energy_above_hull_meV_per_atom": 61, "band_gap_eV": 5.33, "magnetic_order": "none"}, "notes_on_the_results": {"notes": ["Spin–orbit coupling doesn't change the gap in r²SCAN on this structure, and so is taken not to change HSE06's.", "The remaining notes are on the crystal's structure and ground state.", "Its volume ends 10% smaller and its cell's c ends 8% shorter than in the measured structure from which it began. The calculation leaves out thermal and zero-point expansion."]}, "run_times": {"this_property": ["HSE06 single point with band energies (54 atoms, 3×3×3 k-mesh, bands at 3 k-points): 45 s on 16 vCPUs (AMD EPYC).", "r²SCAN single point (54 atoms, 3×3×3 k-mesh): 17 s on 4 vCPUs (Intel Xeon).", "r²SCAN single point (54 atoms, 108 k-points): 7 s on 16 vCPUs (AMD EPYC).", "r²SCAN single point with band energies, 2 runs (54 atoms, 3×3×3 k-mesh): 6 s (bands at 3 k-points) and 12 s (bands at 23 k-points) on 16 vCPUs (AMD EPYC).", "r²SCAN+SOC single point with band energies (54 atoms, 3×3×3 k-mesh, with a search for the band edges over many further k-points): 44 s on 16 vCPUs (AMD EPYC).", "Together these used 32 vCPU-minutes.", "Of these, the runs added for a study of the band edges with spin–orbit coupling (methods run: r²SCAN, r²SCAN+SOC) used 20 vCPU-minutes.", "A calculation may also rest on runs that weren't added for it."]}}